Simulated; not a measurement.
{"formula": "Pb5Ge3O11", "space_group": "P-6", "property": "orbital make-up of the electronic states", "method": {"name": "r²SCAN, with Löwdin's projections of the states", "program": "our DFT code", "known_error": "In our tests on 61 crystals, our DFT code and VASP agreed within 0.05 eV on a centre and 1 point on a share nine times in ten, but another choice of orbitals often changes a share by 10 to 60% of itself, and typically moves a centre by 0.1 eV, or by 0.3 for an early metal's d and 0.7 for a metal's p."}, "notes": ["Our DFT code projects the states on free atoms' orbitals, made orthogonal by Löwdin's method, and our own script averages over energy, so counts and shares are approximate.", "A shell's centre is the mean energy of the middle 80% of its filled states, over all its element's atoms, and its marks are the means around their 10% and 90% points. Its count includes its share of the bonds, so a formally empty shell has one too.", "What a shell has below the lowest energy that is counted, as in the 2s bands of N, O and F, is left out, so its count can be short.", "Energies are from the valence-band top, and states are counted down to −12 eV, or −17 for Pb 6s and Ge 4s. A shell may have gaps between its marks, so its centre is a mean and needn't be a level. Weight in a distant band can pull a mark far out, and the centre too.", "The shares of the highest filled and the lowest empty state are means over any states that are degenerate with them. Those within 0.3 eV can differ, since a flatter band nearby can outweigh that state.", "The rest of the states lies in shells that aren't named, such as most elements' outer s, or in no orbital, as between the atoms.", "These states are calculated without spin–orbit coupling, which would split Pb 6p.", "The remaining notes are on the crystal's structure and ground state.", "The gap in r²SCAN is typically 20 to 30% too narrow, by our tests.", "With spin–orbit coupling a gap in r²SCAN is usually too narrow, so it needn't be nearer the real one than the gap without."], "caution": "The crystal's structure or ground state is in some doubt; see the notes after the results.", "structure": {"cell": {"a": 10.246, "c": 10.697}, "sites": [["Pb", "1a", 0, 0, 0], ["Pb", "1c", "1/3", "2/3", 0], ["Pb", "2g", 0, 0, 0.3256], ["Pb", "2h", "1/3", "2/3", 0.3385], ["Pb", "3k", 0.4116, 0.0797, 0.5], ["Pb", "6l", 0.4049, 0.3332, 0.183], ["Ge", "3k", 0.0507, 0.724, 0.5], ["Ge", "6l", 0.0601, 0.3486, 0.1526], ["O", "3j", 0.0236, 0.4015, 0], ["O", "3k", 0.08, 0.2494, 0.5], ["O", "3k", 0.1482, 0.6237, 0.5], ["O", "6l", 0.1795, 0.0248, 0.1656], ["O", "6l", 0.1827, 0.7412, 0.1598], ["O", "6l", 0.3239, 0.2492, 0.3736], ["O", "6l", 0.4327, 0.0088, 0.2635]], "relaxed_in": "r²SCAN", "starting_structure": "a calculated one from the Materials Project"}, "values": {"filled_shells": {"Pb 6s": {"electrons_per_atom": 1.8, "centre_eV": -5.9, "lower_mark_eV": -8.2, "upper_mark_eV": -1.0}, "Pb 6p": {"electrons_per_atom": 1.0, "centre_eV": -3.29, "lower_mark_eV": -5.5, "upper_mark_eV": -1.4}, "Ge 4s": {"electrons_per_atom": 0.6, "centre_eV": -7.65, "lower_mark_eV": -9.2, "upper_mark_eV": -5.5}, "Ge 4p": {"electrons_per_atom": 1.0, "centre_eV": -4.64, "lower_mark_eV": -6.8, "upper_mark_eV": -3.0}, "O 2p": {"electrons_per_atom": 5.0, "centre_eV": -3.06, "lower_mark_eV": -6.5, "upper_mark_eV": -1.3}}, "shares_within_0.3_eV_of_the_valence_band_top_percent": {"O 2p": 67, "Pb 6s": 26, "Pb 6p": 2, "Ge 4p": 2, "the rest": 3}, "shares_within_0.3_eV_of_the_conduction_band_bottom_percent": {"Pb 6p": 69, "O 2p": 14, "Ge 4s": 2, "Pb 6s": 2, "Ge 4p": 1, "the rest": 12}, "shares_of_the_highest_filled_state_percent": {"O 2p": 68, "Pb 6s": 27, "Pb 6p": 1, "Ge 4p": 1, "the rest": 3}, "shares_of_the_lowest_empty_state_percent": {"Pb 6p": 70, "O 2p": 14, "Pb 6s": 3, "Ge 4s": 2, "Ge 4p": 1, "the rest": 11}}, "ground_state": {"method": "r²SCAN", "program": "our DFT code", "energy_above_hull_meV_per_atom": 1, "magnetic_order": "none"}, "notes_on_the_results": {"notes": ["The remaining notes are on the crystal's structure and ground state.", "The ground state's band edges weren't searched for again with spin–orbit coupling, so its gap with that may be too wide."]}, "run_times": {"this_property": ["Our DFT code, r²SCAN single point with density of states (57 atoms, 3×3×3 k-mesh, 294-point k-mesh for the density of states): 7.7 min on 16 vCPUs (Intel Xeon)."]}}